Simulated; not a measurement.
{"material": "amorphous Zr₆₈La₃₂ oxynitride with 29% N", "family": "amorphous high-κ oxides", "design": {"base": "Zr", "second": "La", "second_percent": 32, "third": null, "third_percent": 0, "fourth": null, "fourth_percent": 0, "nitrogen": 29}, "nominal_atomic_percent": {"La": 12.27, "N": 17.88, "O": 43.77, "Zr": 26.08}, "method": "One cell of this glass, which learned potentials quenched from the melt and DFT then relaxed. One cell's values scatter about the glass's. Springs kept the hot anions from pairing. So fast a quench leaves more disorder than a real glass has, and the composition may really crystallise or unmix. VASP then calculated the cells in r²SCAN+rVV10 at one k-point, without spin. A cell counts as relaxed if no force is over 0.15 eV/Å. A learned potential proposes how the ions follow a strain or a field, and directions in which it slides are pinned. That can leave one cell's modulus a fifth too high. The moduli are Voigt's averages, an upper bound. Neighbours are counted within 1.32 times the cation's usual distance to its three nearest anions, and their means are over the cations. The mean bond length averages each kind of bond's median. The formation energy is from the elements' crystals and molecules, whose runs had their own cutoff and k-meshes, with no correction. The electrons' responses are plain r²SCAN's. The spectrum is of independent electrons on a finer mesh, with the empty bands raised by HSE06's shift. Tauc's line is fitted where α is 30,000 to 200,000 per cm, and no gap is given where it ends well below the cells' lowest transitions. The index is at 633 nm, from ε∞ in a finite field, with that spectrum's dispersion.", "check_against_measurements": {"summary": "Against measurements on dense films and bulk glasses of oxides and oxynitrides, this method's mean error, and its root-mean-square error in a change, were: density 1% low and 5% (45 cases); Young's modulus 18% low and 21% (29 cases); index 1% high and 3% (34 cases); dielectric constant κ 3% low and 37% (76 cases); Tauc gap 13% low and 23% (31 cases, and 1 with no value). Over amorphous materials of all sorts, they were 1% high and 2% for 50 bond lengths, and 1% high and 13% for 53 coordination numbers. No formation energy or thermal conductivity was compared.", "properties": {"density": {"bar": "met", "least_change_taken_as_resolved": "12%"}, "Young's modulus": {"bar": "missed, with an error in a change of 21% (23% among films), against a bar of 11% and 64% for predicting no change", "least_change_taken_as_resolved": "26%"}, "refractive index": {"bar": "missed, with an error in a change of 4.1% among films, against a bar of 3.5% and 19% for predicting no change", "least_change_taken_as_resolved": "7%"}, "dielectric constant κ": {"bar": "missed, with an error in a change of 37% (45% among films), against a bar of 15% and 90% for predicting no change", "least_change_taken_as_resolved": "57%"}, "Tauc gap": {"bar": "missed, with an error in a change of 23%, against a bar of 9% and 39% for predicting no change", "least_change_taken_as_resolved": "26%"}, "mean bond length": {"bar": "missed, with an error in a change of 2.7% among films, against a bar of 2% and 22% for predicting no change", "least_change_taken_as_resolved": "4%"}, "mean coordination number": {"bar": "missed, with an error in a change of 13% (15% among films), against a bar of 10% and 69% for predicting no change", "least_change_taken_as_resolved": "17%"}}}, "known_limit": "In the comparison with measurements, five of nine films with much La or Zr had a calculated κ of 1.6 to 1.8 times the measured one, though two of LaLuO₃ had a third too little. So a rise in κ that comes from adding either may not be real.", "atoms_in_the_cell": {"La": 12, "N": 18, "O": 43, "Zr": 26}, "density_g_per_cm3": 5.812, "youngs_modulus_gpa": 131.978, "mean_coordination": 6.184, "mean_bond_length_angstrom": 2.273, "formation_energy_ev_per_atom": -3.08, "static_dielectric_constant": 26.958, "refractive_index": 2.376, "tauc_gap_ev": 3.474, "bulk_modulus_gpa": 124.89, "shear_modulus_gpa": 49.845, "electronic_dielectric_constant": 5.325, "hse06_gap_between_levels_at_gamma_ev": 3.422, "failures": [], "structure_from_the_learned_potential": {"cubic_cell_side_angstrom": 11.263, "positions_angstrom": {"La": [[1.581, 6.085, 3.653], [5.445, 8.493, 10.764], [11.078, 2.718, 8.953], [10.844, 0.482, 2.642], [2.545, 10.896, 4.781], [10.59, 4.832, 1.365], [11.246, 8.957, 7.187], [3.08, 0.233, 9.352], [9.08, 0.631, 6.263], [6.006, 1.579, 4.364], [2.927, 2.641, 2.445], [2.816, 5.673, 11.238]], "N": [[1.816, 2.177, 7.443], [4.396, 0.384, 6.235], [2.673, 4.448, 5.702], [8.765, 6.663, 0.312], [10.878, 4.48, 4.392], [7.482, 0.434, 2.365], [10.242, 8.377, 9.566], [6.97, 10.688, 5.198], [1.165, 6.976, 8.003], [3.812, 6.524, 7.072], [7.17, 3.725, 0.228], [8.446, 5.142, 5.627], [6.301, 9.137, 2.092], [7.45, 9.518, 9.916], [0.14, 4.436, 7.214], [3.013, 7.725, 1.485], [6.406, 1.089, 10.996], [5.808, 6.496, 1.387]], "O": [[9.075, 5.929, 8.569], [9.719, 10.334, 4.32], [8.415, 7.898, 4.017], [9.244, 7.755, 6.759], [4.445, 3.687, 0.587], [9.953, 4.319, 10.433], [1.291, 4.632, 9.625], [4.434, 9.635, 8.483], [2.716, 2.018, 4.738], [6.76, 8.39, 7.173], [1.407, 9.874, 8.977], [8.051, 2.482, 5.291], [9.761, 2.669, 2.196], [3.541, 6.871, 4.266], [3.928, 7.173, 9.672], [0.077, 7.351, 5.128], [7.16, 3.025, 2.837], [6.752, 6.787, 9.573], [6.027, 6.829, 4.26], [0.91, 9.532, 3.276], [4.556, 1.913, 8.77], [2.169, 9.253, 6.406], [3.876, 10.423, 0.267], [1.783, 0.587, 2.328], [10.969, 7.031, 2.33], [8.886, 2.674, 7.82], [1.646, 4.554, 1.784], [1.004, 1.015, 10.268], [5.518, 3.317, 6.103], [6.235, 5.667, 6.709], [4.711, 1.163, 2.472], [0.451, 6.566, 11.17], [11.12, 1.393, 4.937], [9.368, 0.773, 11.075], [6.595, 4.169, 8.876], [9.903, 11.114, 8.445], [4.661, 4.233, 3.434], [3.759, 9.755, 3.115], [9.247, 9.011, 1.915], [3.917, 4.51, 9.075], [8.188, 5.331, 2.691], [7.124, 0.414, 7.824], [0.395, 9.784, 0.586]], "Zr": [[6.01, 4.505, 1.897], [8.068, 5.165, 10.283], [2.994, 8.179, 7.916], [7.429, 7.103, 5.693], [11.144, 10.674, 10.064], [2.353, 9.643, 1.603], [7.462, 3.783, 6.908], [5.206, 5.901, 8.479], [8.045, 1.982, 1.125], [5.639, 11.128, 1.367], [11.051, 6.108, 9.297], [10.378, 5.728, 6.065], [10.485, 8.484, 3.66], [0.971, 3.02, 5.654], [5.524, 2.949, 10.251], [8.874, 3.866, 3.964], [10.354, 8.051, 0.401], [3.771, 2.266, 6.769], [7.687, 7.221, 2.025], [2.211, 5.072, 7.7], [4.537, 5.375, 5.289], [5.872, 10.391, 6.974], [4.641, 7.844, 2.818], [7.743, 9.996, 3.449], [7.881, 0.138, 9.695], [8.299, 7.993, 8.741]]}}, "structure_relaxed_by_dft": {"cubic_cell_side_angstrom": 11.246, "positions_angstrom": {"La": [[1.56, 6.088, 3.658], [5.393, 8.514, 10.73], [11.068, 2.714, 8.957], [10.815, 0.435, 2.611], [2.533, 10.898, 4.768], [10.558, 4.835, 1.365], [11.203, 8.996, 7.18], [3.052, 0.23, 9.33], [9.08, 0.629, 6.223], [5.983, 1.584, 4.356], [2.918, 2.622, 2.416], [2.807, 5.669, 11.243]], "N": [[1.788, 2.065, 7.43], [4.404, 0.395, 6.2], [2.733, 4.358, 5.786], [8.759, 6.687, 0.302], [10.908, 4.474, 4.422], [7.475, 0.439, 2.364], [10.229, 8.378, 9.567], [6.968, 10.664, 5.207], [1.123, 6.963, 7.959], [3.803, 6.529, 7.057], [7.166, 3.722, 0.224], [8.453, 5.129, 5.624], [6.293, 9.12, 2.061], [7.381, 9.555, 9.817], [0.162, 4.387, 7.207], [3.025, 7.71, 1.473], [6.423, 1.097, 10.965], [5.802, 6.466, 1.386]], "O": [[9.058, 5.943, 8.54], [9.704, 10.31, 4.348], [8.384, 7.897, 4.003], [9.21, 7.779, 6.752], [4.426, 3.676, 0.574], [9.938, 4.339, 10.407], [1.298, 4.659, 9.616], [4.394, 9.631, 8.478], [2.672, 2.017, 4.702], [6.694, 8.345, 7.162], [1.404, 9.83, 8.977], [8.051, 2.48, 5.297], [9.781, 2.649, 2.175], [3.544, 6.8, 4.25], [3.892, 7.169, 9.655], [0.067, 7.328, 5.132], [7.184, 3.043, 2.828], [6.735, 6.798, 9.576], [6.036, 6.766, 4.232], [0.907, 9.504, 3.285], [4.539, 1.913, 8.747], [2.146, 9.256, 6.391], [3.865, 10.414, 0.261], [1.786, 0.558, 2.289], [10.943, 7.028, 2.343], [8.876, 2.658, 7.86], [1.634, 4.553, 1.795], [1.002, 1.006, 10.246], [5.527, 3.298, 6.097], [6.234, 5.645, 6.701], [4.706, 1.156, 2.451], [0.461, 6.578, 11.177], [11.073, 1.399, 4.891], [9.383, 0.76, 11.047], [6.596, 4.174, 8.873], [9.892, 11.064, 8.401], [4.645, 4.156, 3.434], [3.751, 9.715, 3.135], [9.263, 9.047, 1.933], [3.928, 4.507, 9.053], [8.284, 5.33, 2.683], [7.103, 0.494, 7.783], [0.404, 9.788, 0.595]], "Zr": [[5.978, 4.473, 1.886], [8.048, 5.165, 10.264], [2.96, 8.193, 7.897], [7.416, 7.085, 5.678], [11.109, 10.658, 10.057], [2.354, 9.653, 1.612], [7.465, 3.765, 6.912], [5.2, 5.919, 8.467], [8.057, 1.994, 1.117], [5.665, 11.123, 1.34], [11.025, 6.143, 9.316], [10.378, 5.712, 6.106], [10.461, 8.469, 3.687], [0.959, 2.984, 5.652], [5.522, 2.945, 10.214], [8.898, 3.848, 3.968], [10.354, 8.061, 0.433], [3.752, 2.263, 6.779], [7.673, 7.185, 2.02], [2.214, 5.089, 7.714], [4.55, 5.322, 5.297], [5.872, 10.395, 6.978], [4.621, 7.807, 2.818], [7.726, 9.98, 3.446], [7.884, 0.184, 9.632], [8.256, 8.004, 8.721]]}}, "run_times": ["melt and quench on the learned potential PET-MAD-S 1.6 (with VASP's single points, to correct its pressure), 6 runs (99 to 102 atoms): 6,234 to 9,965 s each on 4 vCPUs (AMD EPYC).", "r²SCAN+rVV10 relaxation in VASP, 6 runs (99 to 102 atoms): 505 to 1,057 s each on 16 vCPUs (AMD EPYC, Intel Xeon).", "r²SCAN response to a field in VASP, 4 runs (99 atoms): 2,167 to 4,579 s each on 16 vCPUs (AMD EPYC, Intel Xeon).", "r²SCAN+rVV10 force constants in VASP, 4 runs (99 atoms): 617 to 1,256 s each on 16 vCPUs (AMD EPYC, Intel Xeon).", "r²SCAN+rVV10 elastic constants in VASP, 6 runs (99 to 102 atoms): 1,134 to 2,799 s each on 16 vCPUs (AMD EPYC).", "HSE06 levels in VASP, 4 runs (99 atoms): 393 to 650 s each on 16 vCPUs (AMD EPYC, Intel Xeon).", "r²SCAN optical spectrum in VASP, 4 runs (99 atoms): 1,214 to 1,854 s each on 16 vCPUs (AMD EPYC, Intel Xeon)."]}